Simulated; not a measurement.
{"formula": "CaSc3Zn4", "space_group": "P4/mmm", "property": "plasma frequency and Fermi velocity", "method": {"name": "r²SCAN", "program": "The DFT code and BoltzTraP2 26.3.1", "known_error": "In our tests on 28 metals, its plasma frequencies missed the measured ones by 13% in the median and were mostly too high, most of all in the magnets Fe and FeSn, at 1.7 and 2.6 times the measured."}, "notes": ["BoltzTraP2 interpolated the bands from 5600 irreducible k-points. The sums over the Fermi surface are at 300 K, without spin–orbit coupling. The plasma frequency is Drude's, unscreened. All electrons are taken to have one mean free path λ, which isn't calculated. Correlations that make electrons heavier are left out."], "structure": {"cell": {"a": 4.824, "c": 6.757}, "sites": [["Ca", "1a", 0, 0, 0], ["Sc", "1b", 0, 0, 0.5], ["Sc", "1c", 0.5, 0.5, 0], ["Sc", "1d", 0.5, 0.5, 0.5], ["Zn", "4i", 0, 0.5, 0.2705]], "relaxed_in": "r²SCAN", "starting_structure": "a calculated one from the Alexandria database"}, "values": {"plasma_frequency_eV": 4.08, "rms_fermi_velocity_1e5_m_per_s": 4.54, "resistivity_times_mean_free_path_1e-16_ohm_m2": 14.1, "lowest_plasma_frequency_eV": 3.33, "highest_plasma_frequency_eV": 4.4, "resistivity_times_mean_free_path_along_best_axis_1e-16_ohm_m2": 12.1, "resistivity_times_mean_free_path_along_worst_axis_1e-16_ohm_m2": 21.0}, "ground_state": {"method": "r²SCAN", "program": "dft", "energy_above_hull_meV_per_atom": 40, "magnetic_order": "none"}, "notes_on_the_results": {"notes": ["The plasma frequency is 4.40 eV in the ab plane and 3.33 along c, with a root mean square of 4.08. On their own k-mesh, these sums have 0.61 states per eV and atom at the Fermi level.", "The resistivity times λ is 12.1 × 10⁻¹⁶ Ω m² in the ab plane and 21.0 along c, with a harmonic mean of 14.1."]}, "run_times": {"this_property": ["r²SCAN single point with band energies, 2 runs (8 atoms, 256 k-points): 14 s (bands at 60 k-points) and 14 s (bands at 135 k-points) on 4 vCPUs (AMD EPYC).", "r²SCAN single point with band energies, 14 runs (8 atoms, 256 k-points): from 9 s (bands at 320 k-points) to 18 s (bands at 1,120 k-points) on 16 vCPUs, summing to 3.1 min.", "BoltzTraP2, band interpolation and Boltzmann transport, 5 runs (8 atoms): from 4 s (7 bands, 60 irreducible k-points) to 37 s (8 bands, 2,100 irreducible k-points) on 4 vCPUs (AMD EPYC), summing to 58 s.", "BoltzTraP2, band interpolation and Boltzmann transport (8 atoms, 8 bands, 5,600 irreducible k-points): 4.4 min on 32 vCPUs (Intel Xeon).", "Together these used 3.2 vCPU-hours."]}}